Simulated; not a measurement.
{"formula": "La2H2TeS", "space_group": "P-3m1", "property": "refractive index and optical absorption", "method": {"name": "r²SCAN by independent particles, moved to HSE06's gap, without excitons, local fields, phonons or spin–orbit coupling", "program": "dft", "known_error": "In our tests on 54 crystals with direct gaps over 1.2 eV, it missed the refractive index measured below the gap by 3% on average, while Abbe numbers were about a quarter too high, and absorption near the edge was often only half the measured."}, "notes": ["If p, d or f levels of Te form a band edge, spin–orbit coupling mixes them, which can shrink the spread between polarisations. r²SCAN misplaces the f levels of La, so the transitions from or to them are unreliable.", "The onsets share the error of HSE06's gap. In our tests on 150 semiconductors to which it gave 1 to 4 eV, HSE06 missed the measured gap by 0.3 eV on average, and was up to about 1 eV too narrow in ionic ones.", "The remaining notes are on the crystal's structure and ground state.", "The gap in r²SCAN is typically 20 to 30% too narrow, by our tests.", "With spin–orbit coupling a gap in r²SCAN is usually too narrow, so it needn't be nearer the real one than the gap without."], "caution": "Some of these results are doubtful; see the notes after them.", "values": {"refractive_index_at_long_wavelengths": 2.71, "electronic_permittivity": 7.36, "refractive_index_at_589_nm": 2.95, "refractive_index_at_589_nm_by_polarisation": {"across c": 2.93, "along c": 2.97}, "birefringence_at_long_wavelengths": 0.033, "birefringence_at_589_nm": 0.041, "abbe_number": null, "onset_of_direct_absorption_at_1_per_μm_eV": 2.55, "onset_above_band_gap_eV": 0.04, "onset_of_direct_absorption_at_10_per_μm_eV": 3.31, "direct_absorption_at_589_nm_per_μm": 0, "efficiency_of_an_ideal_solar_cell_0.5_μm_thick_by_direct_absorption_percent": 11.0}, "structure": {"cell": {"a": 4.154, "c": 8.229}, "sites": [["La", "2d", "1/3", "2/3", 0.2735], ["H", "2d", "1/3", "2/3", 0.7305], ["Te", "1a", 0, 0, 0], ["S", "1b", 0, 0, 0.5]], "relaxed_in": "r²SCAN", "starting_structure": "a calculated one from the Alexandria database"}, "ground_state": {"method": "r²SCAN", "program": "dft", "energy_above_hull_meV_per_atom": 15, "magnetic_order": "none"}, "notes_on_the_results": {"notes": ["Every transition is moved up by 0.42 eV, which makes the least direct gap 2.50 eV, as in HSE06. That is also its band gap.", "The transition across r²SCAN's least direct gap, at Γ, is allowed: its Kane energy 2|p|²/m is 2.43 eV, as a mean over polarisations (3.7 across c and 0.00 along c). That is summed over the 2 transitions within about 0.03 eV of the lowest.", "Some polarisation reaches 1 per μm at 2.52 eV, and at 2.93 eV all of them do, a spread of 0.41 eV. By axis, it is first reached at 2.52 eV across c and 2.93 eV along c.", "Up to 10 eV, the mean ε₂, smoothed by 0.1 eV, has peaks of 12 at 4.2 eV and 13 at 5.9 eV.", "The mean index rises by 0.2636 from 656 to 486 nm, for an Abbe number of 7.4, which doesn't count, since the crystal absorbs at or near those wavelengths.", "Sunlight (AM1.5G) offers 6.2 mA/cm² above the band gap of 2.50 eV, of which a film 500 nm thick on a mirror, with no reflection at its front, absorbs 5.4. With only the radiative loss of a perfect absorber with that gap, a film's efficiency would be 11.0%.", "Spin–orbit coupling, which is left out, narrows the least direct gap by 0.24 eV, and may move the onsets by as much."]}, "run_times": {"this_property": ["HSE06 single point with band energies (6 atoms, 108 k-points, bands at 2 k-points): 24 s on 16 vCPUs (Intel Xeon).", "r²SCAN single point with independent-particle optics (6 atoms, 196 k-points, 72 bands, k·p interpolation between the k-points): 35 s on 4 vCPUs (Intel Xeon).", "r²SCAN single point with independent-particle optics (6 atoms, 196 k-points, 1 k-point for the optics, 35 empty bands): 8 s on 4 vCPUs (Intel Xeon).", "Together these used 9.3 vCPU-minutes."]}}